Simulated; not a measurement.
{"series": "Core levels of the products of the adsorption of RuO4 on Si(100)", "what_changes": "how the surface is ended", "about": "These values are gathered from the members' own records, and the series may have further members that aren't given here. A pair of members is compared in the methods that have both. The methods disagree on it if two put it in opposite orders, each by more than any stated margin, and it's otherwise too close to tell if one is within that margin. Signs are counted likewise. A percentage is null where the mean size is within the margin. Agreement between methods doesn't show that they're right.", "quantities": [{"quantity": "Ru 3d5/2 binding energy from the clean face's vacuum level, in eV", "methods_and_checks": ["Plane-wave PAW DFT in VASP 6.6.1, as the difference of total energies with and without a core hole, corrected on a surface for the hole's periodic images. Each functional takes the same structure, which r²SCAN+rVV10 in our DFT code relaxed, mostly from a learned potential's proposal. Each element's binding energies are tied to one measured line, so the functionals' agreement on their size shows little, and it's their changes between members that test them. The runs have a frozen core, and on our test molecules r²SCAN's 2p shifts of Al, Si, P and S were on average 6 to 7% larger than all-electron PySCF's, by up to 0.6 eV, and some metals' were off by as large a share or more. A small shift whose initial- and final-state parts nearly cancel can be off by a larger one. A member with unlike atoms of an element gives the sort that its note names. Unless the quantity names an element, that atom can be of another element from one member to the next, as the one that binds comes first. Outside metals each face has its own zero, its vacuum level, so a change of binding energy between faces includes that of their potentials, and spectra wouldn't show it as it stands. Members can differ in their site and coverage, and their own records have the known errors."], "members": [{"member": "bare Si(100), with buckled dimers (p(2×2))", "note": "3d5/2 of Ru in O4Ru, bonded to 4 O; its own record has a doubt; its sort is unchecked against measurements. Its energy was slow to settle, probably as electrons drifted into a level that the hole pulls down, so every functional's value may include some or all of that transfer.", "r²SCAN": 285.96, "HSE06": 286.15, "PBEsol": 285.42}, {"member": "Si(100)-(2×1), with one Cl on each dimer atom", "note": "3d5/2 of Ru in O4Ru, bonded to 4 O, and to Si of the surface; its own record has a doubt; its sort is unchecked against measurements. Its energy was slow to settle, probably as electrons drifted into a level that the hole pulls down, so every functional's value may include some or all of that transfer.", "r²SCAN": 284.52, "HSE06": 284.38, "PBEsol": 284.38}, {"member": "Si(100)-(2×1), with one F on each dimer atom", "note": "3d5/2 of Ru in O2Ru, bonded to 2 O, and to 2 Si of the surface; its own record has a doubt; its sort is unchecked against measurements. Its energy was slow to settle, probably as electrons drifted into a level that the hole pulls down, so every functional's value may include some or all of that transfer.", "r²SCAN": 288.35, "HSE06": 288.67, "PBEsol": 287.82}, {"member": "Si(100)-(2×1), with one H on each dimer atom", "note": "3d5/2 of Ru in O3Ru, bonded to 3 O, and to 2 Si of the surface; its own record has a doubt; its sort is unchecked against measurements. Its energy was slow to settle, probably as electrons drifted into a level that the hole pulls down, so every functional's value may include some or all of that transfer.", "r²SCAN": 284.45, "HSE06": 284.4, "PBEsol": 284.24}, {"member": "Si(100)-(2×1), with one NH₂ and one H on each dimer, and every NH₂ on the same side of the row", "note": "3d5/2 of Ru in O2Ru, bonded to 2 O, and to 3 Si of the surface; its own record has a doubt; its sort is unchecked against measurements. Its energy was slow to settle, probably as electrons drifted into a level that the hole pulls down, so every functional's value may include some or all of that transfer.", "r²SCAN": 283.68, "HSE06": 283.7, "PBEsol": 283.46}, {"member": "Si(100)-(2×1), with one OH and one H on each dimer, and every OH on the same side of the row", "note": "3d5/2 of Ru in O3Ru, bonded to 3 O, and to Si of the surface; its own record has a doubt; its sort is unchecked against measurements. Its energy was slow to settle, probably as electrons drifted into a level that the hole pulls down, so every functional's value may include some or all of that transfer.", "r²SCAN": 283.82, "HSE06": 283.81, "PBEsol": 283.64}], "agreement": {"margin": 0.1, "all methods": {"on_each_member's_sign": {"agree": 6, "disagree": 0}, "on_each_pair's_order": {"agree": 14, "disagree": 0, "too_close_to_tell": 1}}, "HSE06 against r²SCAN": {"on_each_member's_sign": {"agree": 6, "disagree": 0}, "on_each_pair's_order": {"agree": 14, "disagree": 0, "too_close_to_tell": 1}, "mean_difference": 0.055, "mean_absolute_difference_as_percent_of_the_mean_size": 0.0, "mean_absolute_difference_in_changes_between_members_as_percent_of_their_mean_size": 10.2}, "PBEsol against r²SCAN": {"on_each_member's_sign": {"agree": 6, "disagree": 0}, "on_each_pair's_order": {"agree": 14, "disagree": 0, "too_close_to_tell": 1}, "mean_difference": -0.303, "mean_absolute_difference_as_percent_of_the_mean_size": 0.1, "mean_absolute_difference_in_changes_between_members_as_percent_of_their_mean_size": 10.3}}}, {"quantity": "shift from free RuO4's Ru bonded to 4 O, in eV", "methods_and_checks": ["Plane-wave PAW DFT in VASP 6.6.1, as the difference of total energies with and without a core hole, corrected on a surface for the hole's periodic images. Each functional takes the same structure, which r²SCAN+rVV10 in our DFT code relaxed, mostly from a learned potential's proposal. Each element's binding energies are tied to one measured line, so the functionals' agreement on their size shows little, and it's their changes between members that test them. The runs have a frozen core, and on our test molecules r²SCAN's 2p shifts of Al, Si, P and S were on average 6 to 7% larger than all-electron PySCF's, by up to 0.6 eV, and some metals' were off by as large a share or more. A small shift whose initial- and final-state parts nearly cancel can be off by a larger one. A member with unlike atoms of an element gives the sort that its note names. Unless the quantity names an element, that atom can be of another element from one member to the next, as the one that binds comes first. Outside metals each face has its own zero, its vacuum level, so a change of binding energy between faces includes that of their potentials, and spectra wouldn't show it as it stands. Members can differ in their site and coverage, and their own records have the known errors."], "members": [{"member": "bare Si(100), with buckled dimers (p(2×2))", "note": "3d5/2 of Ru in O4Ru, bonded to 4 O; counted from free RuO4's Ru bonded to 4 O; its own record has a doubt; its sort is unchecked against measurements. Its energy was slow to settle, probably as electrons drifted into a level that the hole pulls down, so every functional's value may include some or all of that transfer.", "r²SCAN": -9.69, "HSE06": -10.06, "PBEsol": -9.42}, {"member": "Si(100)-(2×1), with one Cl on each dimer atom", "note": "3d5/2 of Ru in O4Ru, bonded to 4 O, and to Si of the surface; counted from free RuO4's Ru bonded to 4 O; its own record has a doubt; its sort is unchecked against measurements. Its energy was slow to settle, probably as electrons drifted into a level that the hole pulls down, so every functional's value may include some or all of that transfer.", "r²SCAN": -11.13, "HSE06": -11.83, "PBEsol": -10.46}, {"member": "Si(100)-(2×1), with one F on each dimer atom", "note": "3d5/2 of Ru in O2Ru, bonded to 2 O, and to 2 Si of the surface; counted from free RuO4's Ru bonded to 4 O; its own record has a doubt; its sort is unchecked against measurements. Its energy was slow to settle, probably as electrons drifted into a level that the hole pulls down, so every functional's value may include some or all of that transfer.", "r²SCAN": -7.31, "HSE06": -7.54, "PBEsol": -7.02}, {"member": "Si(100)-(2×1), with one H on each dimer atom", "note": "3d5/2 of Ru in O3Ru, bonded to 3 O, and to 2 Si of the surface; counted from free RuO4's Ru bonded to 4 O; its own record has a doubt; its sort is unchecked against measurements. Its energy was slow to settle, probably as electrons drifted into a level that the hole pulls down, so every functional's value may include some or all of that transfer.", "r²SCAN": -11.2, "HSE06": -11.82, "PBEsol": -10.6}, {"member": "Si(100)-(2×1), with one NH₂ and one H on each dimer, and every NH₂ on the same side of the row", "note": "3d5/2 of Ru in O2Ru, bonded to 2 O, and to 3 Si of the surface; counted from free RuO4's Ru bonded to 4 O; its own record has a doubt; its sort is unchecked against measurements. Its energy was slow to settle, probably as electrons drifted into a level that the hole pulls down, so every functional's value may include some or all of that transfer.", "r²SCAN": -11.97, "HSE06": -12.51, "PBEsol": -11.38}, {"member": "Si(100)-(2×1), with one OH and one H on each dimer, and every OH on the same side of the row", "note": "3d5/2 of Ru in O3Ru, bonded to 3 O, and to Si of the surface; counted from free RuO4's Ru bonded to 4 O; its own record has a doubt; its sort is unchecked against measurements. Its energy was slow to settle, probably as electrons drifted into a level that the hole pulls down, so every functional's value may include some or all of that transfer.", "r²SCAN": -11.84, "HSE06": -12.4, "PBEsol": -11.2}], "agreement": {"margin": 0.1, "all methods": {"on_each_member's_sign": {"agree": 6, "disagree": 0}, "on_each_pair's_order": {"agree": 14, "disagree": 0, "too_close_to_tell": 1}}, "HSE06 against r²SCAN": {"on_each_member's_sign": {"agree": 6, "disagree": 0}, "on_each_pair's_order": {"agree": 14, "disagree": 0, "too_close_to_tell": 1}, "mean_difference": -0.503, "mean_absolute_difference_as_percent_of_the_mean_size": 4.8, "mean_absolute_difference_in_changes_between_members_as_percent_of_their_mean_size": 10.5}, "PBEsol against r²SCAN": {"on_each_member's_sign": {"agree": 6, "disagree": 0}, "on_each_pair's_order": {"agree": 14, "disagree": 0, "too_close_to_tell": 1}, "mean_difference": 0.51, "mean_absolute_difference_as_percent_of_the_mean_size": 4.8, "mean_absolute_difference_in_changes_between_members_as_percent_of_their_mean_size": 10.3}}}, {"quantity": "O 1s binding energy from the clean face's vacuum level, in eV", "methods_and_checks": ["Plane-wave PAW DFT in VASP 6.6.1, as the difference of total energies with and without a core hole, corrected on a surface for the hole's periodic images. Each functional takes the same structure, which r²SCAN+rVV10 in our DFT code relaxed, mostly from a learned potential's proposal. Each element's binding energies are tied to one measured line, so the functionals' agreement on their size shows little, and it's their changes between members that test them. The runs have a frozen core, and on our test molecules r²SCAN's 2p shifts of Al, Si, P and S were on average 6 to 7% larger than all-electron PySCF's, by up to 0.6 eV, and some metals' were off by as large a share or more. A small shift whose initial- and final-state parts nearly cancel can be off by a larger one. A member with unlike atoms of an element gives the sort that its note names. Unless the quantity names an element, that atom can be of another element from one member to the next, as the one that binds comes first. Outside metals each face has its own zero, its vacuum level, so a change of binding energy between faces includes that of their potentials, and spectra wouldn't show it as it stands. Members can differ in their site and coverage, and their own records have the known errors."], "members": [{"member": "bare Si(100), with buckled dimers (p(2×2))", "note": "1s of O in O4Ru, bonded to Ru, and to Si of the surface; the mean of 2 at 534.41 and 2 at 534.78 in r²SCAN; its own record has a doubt; its sort is unchecked against measurements", "r²SCAN": 534.59, "HSE06": 534.52, "PBEsol": 534.64}, {"member": "Si(100)-(2×1), with one Cl on each dimer atom", "note": "1s of O in O4Ru, bonded to Ru, and to 2 Si of the surface; the mean of 2 at 537.39 and 2 at 537.85 in r²SCAN; its own record has a doubt; its sort is unchecked against measurements. At least one line's energy was slow to settle, probably as electrons drifted into a level that the hole pulls down, so every functional's value may include some or all of that transfer.", "r²SCAN": 537.62, "HSE06": 537.57, "PBEsol": 537.63}, {"member": "Si(100)-(2×1), with one F on each dimer atom", "note": "1s of O in O2Ru, bonded to Ru, and to Si of the surface; its own record has a doubt; its sort is unchecked against measurements. Its energy was slow to settle, probably as electrons drifted into a level that the hole pulls down, so every functional's value may include some or all of that transfer.", "r²SCAN": 537.0, "HSE06": 537.11, "PBEsol": 537.08}, {"member": "Si(100)-(2×1), with one H on each dimer atom", "note": "1s of O in O3Ru, bonded to Ru, and to 2 Si of the surface; its sort is unchecked against measurements", "r²SCAN": 536.28, "HSE06": 536.19, "PBEsol": 536.33}, {"member": "Si(100)-(2×1), with one NH₂ and one H on each dimer, and every NH₂ on the same side of the row", "note": "1s of O in O2Ru, bonded to Ru, and to 2 Si of the surface; its sort is unchecked against measurements", "r²SCAN": 535.7, "HSE06": 535.66, "PBEsol": 535.75}, {"member": "Si(100)-(2×1), with one OH and one H on each dimer, and every OH on the same side of the row", "note": "1s of O in O3Ru, bonded to Ru, and to 2 Si of the surface; its sort is unchecked against measurements", "r²SCAN": 535.99, "HSE06": 535.96, "PBEsol": 536.06}], "agreement": {"margin": 0.1, "all methods": {"on_each_member's_sign": {"agree": 6, "disagree": 0}, "on_each_pair's_order": {"agree": 15, "disagree": 0}}, "HSE06 against r²SCAN": {"on_each_member's_sign": {"agree": 6, "disagree": 0}, "on_each_pair's_order": {"agree": 15, "disagree": 0}, "mean_difference": -0.0283, "mean_absolute_difference_as_percent_of_the_mean_size": 0.0, "mean_absolute_difference_in_changes_between_members_as_percent_of_their_mean_size": 5.8}, "PBEsol against r²SCAN": {"on_each_member's_sign": {"agree": 6, "disagree": 0}, "on_each_pair's_order": {"agree": 15, "disagree": 0}, "mean_difference": 0.0517, "mean_absolute_difference_as_percent_of_the_mean_size": 0.0, "mean_absolute_difference_in_changes_between_members_as_percent_of_their_mean_size": 2.1}}}, {"quantity": "shift from free RuO4's O bonded to Ru, in eV", "methods_and_checks": ["Plane-wave PAW DFT in VASP 6.6.1, as the difference of total energies with and without a core hole, corrected on a surface for the hole's periodic images. Each functional takes the same structure, which r²SCAN+rVV10 in our DFT code relaxed, mostly from a learned potential's proposal. Each element's binding energies are tied to one measured line, so the functionals' agreement on their size shows little, and it's their changes between members that test them. The runs have a frozen core, and on our test molecules r²SCAN's 2p shifts of Al, Si, P and S were on average 6 to 7% larger than all-electron PySCF's, by up to 0.6 eV, and some metals' were off by as large a share or more. A small shift whose initial- and final-state parts nearly cancel can be off by a larger one. A member with unlike atoms of an element gives the sort that its note names. Unless the quantity names an element, that atom can be of another element from one member to the next, as the one that binds comes first. Outside metals each face has its own zero, its vacuum level, so a change of binding energy between faces includes that of their potentials, and spectra wouldn't show it as it stands. Members can differ in their site and coverage, and their own records have the known errors."], "members": [{"member": "bare Si(100), with buckled dimers (p(2×2))", "note": "1s of O in O4Ru, bonded to Ru, and to Si of the surface; the mean of 2 at -4.91 and 2 at -4.54 in r²SCAN; counted from free RuO4's O bonded to Ru; its own record has a doubt; its sort is unchecked against measurements", "r²SCAN": -4.73, "HSE06": -4.86, "PBEsol": -4.78}, {"member": "Si(100)-(2×1), with one Cl on each dimer atom", "note": "1s of O in O4Ru, bonded to Ru, and to 2 Si of the surface; the mean of 2 at -1.93 and 2 at -1.46 in r²SCAN; counted from free RuO4's O bonded to Ru; its own record has a doubt; its sort is unchecked against measurements. At least one line's energy was slow to settle, probably as electrons drifted into a level that the hole pulls down, so every functional's value may include some or all of that transfer.", "r²SCAN": -1.7, "HSE06": -1.81, "PBEsol": -1.79}, {"member": "Si(100)-(2×1), with one F on each dimer atom", "note": "1s of O in O2Ru, bonded to Ru, and to Si of the surface; counted from free RuO4's O bonded to Ru; its own record has a doubt; its sort is unchecked against measurements. Its energy was slow to settle, probably as electrons drifted into a level that the hole pulls down, so every functional's value may include some or all of that transfer.", "r²SCAN": -2.31, "HSE06": -2.27, "PBEsol": -2.34}, {"member": "Si(100)-(2×1), with one H on each dimer atom", "note": "1s of O in O3Ru, bonded to Ru, and to 2 Si of the surface; counted from free RuO4's O bonded to Ru; its sort is unchecked against measurements", "r²SCAN": -3.04, "HSE06": -3.19, "PBEsol": -3.09}, {"member": "Si(100)-(2×1), with one NH₂ and one H on each dimer, and every NH₂ on the same side of the row", "note": "1s of O in O2Ru, bonded to Ru, and to 2 Si of the surface; counted from free RuO4's O bonded to Ru; its sort is unchecked against measurements", "r²SCAN": -3.62, "HSE06": -3.72, "PBEsol": -3.67}, {"member": "Si(100)-(2×1), with one OH and one H on each dimer, and every OH on the same side of the row", "note": "1s of O in O3Ru, bonded to Ru, and to 2 Si of the surface; counted from free RuO4's O bonded to Ru; its sort is unchecked against measurements", "r²SCAN": -3.33, "HSE06": -3.42, "PBEsol": -3.35}], "agreement": {"margin": 0.1, "all methods": {"on_each_member's_sign": {"agree": 6, "disagree": 0}, "on_each_pair's_order": {"agree": 15, "disagree": 0}}, "HSE06 against r²SCAN": {"on_each_member's_sign": {"agree": 6, "disagree": 0}, "on_each_pair's_order": {"agree": 15, "disagree": 0}, "mean_difference": -0.09, "mean_absolute_difference_as_percent_of_the_mean_size": 3.3, "mean_absolute_difference_in_changes_between_members_as_percent_of_their_mean_size": 5.6}, "PBEsol against r²SCAN": {"on_each_member's_sign": {"agree": 6, "disagree": 0}, "on_each_pair's_order": {"agree": 15, "disagree": 0}, "mean_difference": -0.0483, "mean_absolute_difference_as_percent_of_the_mean_size": 1.5, "mean_absolute_difference_in_changes_between_members_as_percent_of_their_mean_size": 2.1}}}, {"quantity": "shift from the substrate's own line, of a surface atom that the species has changed, in eV", "methods_and_checks": ["Plane-wave PAW DFT in VASP 6.6.1, as the difference of total energies with and without a core hole, corrected on a surface for the hole's periodic images. Each functional takes the same structure, which r²SCAN+rVV10 in our DFT code relaxed, mostly from a learned potential's proposal. Each element's binding energies are tied to one measured line, so the functionals' agreement on their size shows little, and it's their changes between members that test them. The runs have a frozen core, and on our test molecules r²SCAN's 2p shifts of Al, Si, P and S were on average 6 to 7% larger than all-electron PySCF's, by up to 0.6 eV, and some metals' were off by as large a share or more. A small shift whose initial- and final-state parts nearly cancel can be off by a larger one. A member with unlike atoms of an element gives the sort that its note names. Unless the quantity names an element, that atom can be of another element from one member to the next, as the one that binds comes first. Outside metals each face has its own zero, its vacuum level, so a change of binding energy between faces includes that of their potentials, and spectra wouldn't show it as it stands. Members can differ in their site and coverage, and their own records have the known errors."], "members": [{"member": "bare Si(100), with buckled dimers (p(2×2))", "note": "2p3/2 of surface Si bonded to 2 Si, and to O of the species; its own record has a doubt; its sort is unchecked against measurements", "r²SCAN": 0.82, "HSE06": 0.94, "PBEsol": 0.67}, {"member": "Si(100)-(2×1), with one Cl on each dimer atom", "note": "2p3/2 of surface Si bonded to Cl and Si, and to 2 O of the species; its sort is unchecked against measurements", "r²SCAN": 2.95, "HSE06": 2.89, "PBEsol": 2.65}, {"member": "Si(100)-(2×1), with one F on each dimer atom", "note": "2p3/2 of surface Si bonded to F and Si, and to O and Ru of the species; its sort is unchecked against measurements", "r²SCAN": 2.01, "HSE06": 2.11, "PBEsol": 1.76}, {"member": "Si(100)-(2×1), with one H on each dimer atom", "note": "2p3/2 of surface Si bonded to H and Si, and to 2 O of the species; its sort is unchecked against measurements", "r²SCAN": 1.81, "HSE06": 1.71, "PBEsol": 1.62}, {"member": "Si(100)-(2×1), with one NH₂ and one H on each dimer, and every NH₂ on the same side of the row", "note": "2p3/2 of surface Si bonded to N and Si, and to 2 O of the species; its sort is unchecked against measurements", "r²SCAN": 2.23, "HSE06": 2.15, "PBEsol": 1.98}, {"member": "Si(100)-(2×1), with one OH and one H on each dimer, and every OH on the same side of the row", "note": "2p3/2 of surface Si bonded to O and Si, and to 2 O of the species; its sort is unchecked against measurements", "r²SCAN": 2.2, "HSE06": 2.08, "PBEsol": 1.99}], "agreement": {"margin": 0.1, "all methods": {"on_each_member's_sign": {"agree": 6, "disagree": 0}, "on_each_pair's_order": {"agree": 12, "disagree": 0, "too_close_to_tell": 3}}, "HSE06 against r²SCAN": {"on_each_member's_sign": {"agree": 6, "disagree": 0}, "on_each_pair's_order": {"agree": 12, "disagree": 0, "too_close_to_tell": 3}, "mean_difference": -0.0233, "mean_absolute_difference_as_percent_of_the_mean_size": 4.8, "mean_absolute_difference_in_changes_between_members_as_percent_of_their_mean_size": 15.0}, "PBEsol against r²SCAN": {"on_each_member's_sign": {"agree": 6, "disagree": 0}, "on_each_pair's_order": {"agree": 14, "disagree": 0, "too_close_to_tell": 1}, "mean_difference": -0.225, "mean_absolute_difference_as_percent_of_the_mean_size": 11.2, "mean_absolute_difference_in_changes_between_members_as_percent_of_their_mean_size": 8.0}}}]}